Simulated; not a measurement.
{"property": "core-level binding energies and their shifts (XPS)", "surface": "bare Ge(100), with buckled dimers (p(2×2))", "species": "MoOCl4 (tetrachlorooxomolybdenum), adsorbed whole. 4 of its Cl are each bonded to 1 Ge of the surface.", "structure_from": "r²SCAN+rVV10 in our DFT code relaxed it, after a search with a learned potential. It's the lowest structure found in which the adsorbate stays whole, but the search also met a lower product of a reaction. In that functional it lies at -2.62 eV from the clean slab and the free adsorbate.", "series": ["Core levels after adsorption of compounds of Mo on bare Ge(100), with buckled dimers (p(2×2)), changing the ligands"], "slab": "The slab was cut from the bulk crystal, with 7 atomic layers and an H-capped back. The lowest 2 layers and their H are held. Here its cell has 56 Ge, 16 H, Mo, O and 4 Cl in all, on 1.28 nm², which makes 0.78 of the added species per nm². The p(2×2) buckling stands in for the real face's closely related c(4×2).", "definition": "A binding energy is the energy that takes one electron out of that atom's core shell, with the other electrons relaxed and the nuclei held, as in the main line of an X-ray photoelectron spectrum (XPS). It counts from the clean face's vacuum level, with the substrate's own lines held where they are on the clean face, as spectra are aligned in practice. A measured spectrum counts from the sample's Fermi level, and so lies several eV lower, so it's the distances between the lines here, the substrate's included, that compare with one. A shift is this line less the other, so that a positive one is a higher binding energy. Its initial-state part is the change in the depth of the shell's Kohn–Sham level without a hole, and its final-state part is the rest, which is negative where the hole is better screened. Satellites, multiplets and vibrations are left out.", "method": "Plane-wave PAW DFT in VASP 6.6.1, in r²SCAN, HSE06 and PBEsol, all on that one structure, with a cutoff of 450 eV, real-space projectors, Gaussian smearing of 0.05 eV, a shifted 2×2 mesh, and the Coulomb kernel cut off across the vacuum. The PAW files are Ge_d, H, Mo_sv, O and Cl_GW. Each energy is the difference of two self-consistent total energies, with and without the hole (ΔSCF). The hole is spherical and has no spin, and the rest of the core is frozen. The runs have no spin. The electron leaves the slab. Our own classical correction turns the thin slab, with a hole in every cell, into a thick solid with one hole. It treats the hole as a charge in a layered dielectric (after Komsa and Pasquarello, Phys. Rev. Lett. 110, 095505, 2013), whose permittivity is the slab's own answer to a field in r²SCAN. With a hole the bands' fillings are held, with few or no empty bands, so VASP's warnings of too few bands and of their order are expected. The energy is minimised until a step gains under 3 meV, or for at most 16 steps (twice, if those still gain over 30), in PBEsol from the ground state's orbitals, and then in each other functional from the last one's. That aims at the state which grows out of the ground state, though where the hole pulls an empty level down, electrons can drift into it. Ge's 3d shell is in the valence, so a hole in its 3p shell stands in for one in 3d. HSE06 took one point of that mesh, plus r²SCAN's change from there to the whole mesh. Charges are Bader's, from critic2, and count the hole's own. They're only a rough guide to a shift, since a hole makes its atom's basin swell, and the border between two atoms of one element moves easily. So a species' gain of Bader electrons overstates what the hole draws from the slab, most of all where its atom is bonded to the surface. A bond here is a distance within about 0.4 Å of the sum of two covalent radii.", "scale": "", "known_errors": "Our lab check was on bare and ended faces of Si, Ge, diamond and SiC, small organic molecules on Si and Ge, and bare III–V faces. r²SCAN missed 31 measured shifts between two lines of one element in one sample by 0.12 eV on average, or 25% of their mean size (HSE06 by 0.12 eV and PBEsol by 0.14 eV), and by 0.6 at most, and had the right sign in 24 of the 25 of 0.2 eV or more. It missed 6 distances between lines of unlike elements by 0.17 eV on average, or 0.06% (HSE06 by 0.16 eV and PBEsol by 0.24 eV), and by 0.3 at most. In a change of those from one species or surface to another it missed by 0.23 eV, or 25% of the changes' mean size. That met our own marks. It had no case like this one, with such a species on this sort of substrate, so these values' errors may be larger. A transition metal's own line in a compound is less sure: r²SCAN missed 6 measured shifts of Ti, Cr, Fe and Co between gases by 0.45 eV on average, or 18% (HSE06 by 0.30 eV). The scale of Mo is set in a metallic crystal, and carries over to other materials less well. On such scales r²SCAN's binding energies of gases were off from measurements by -0.1 to +0.1 eV for Sn, -1.2 to -0.3 eV for Ti, -1.1 to -0.3 eV for Cr, +0.3 to +0.4 eV for Fe and +0.2 to +0.9 eV for Co (at most 0.3%), and no other element was tested. A distance between such a line and another element's has that error too, and shifts between like compounds should be surer. On the molecules by which we chose the PAW files, r²SCAN's shifts differed on average from those of all-electron PySCF, whose whole core relaxes, by 0.17 eV for Mo (3%; 4 molecules; 0.04 eV in the final-state part alone), 0.09 eV for Cl (3%; 7 molecules; 0.03 eV in the final-state part alone), 0.03 eV for O (2%; 8 molecules; 0.05 eV in the final-state part alone) and 0.04 eV for Ge (1%; 5 molecules; 0.10 eV in the final-state part alone). In tests on a few insulators and semiconductors, a line moved by 0.03 eV on average and 0.16 at most with the holes twice as far apart, at the same coverage (21 holes, in PBEsol); by 0.03 eV on average and 0.10 at most with a thicker slab (9 holes, in PBEsol); by 0.01 eV on average and 0.08 at most with a finer k-mesh (15 holes, in PBEsol); by 0.03 eV on average and 0.13 at most with a cutoff of 600 eV and exact projectors (9 holes, in r²SCAN). No shift of a surface species from a free molecule was checked against measurements, and such a one also has the error of the face's vacuum level. The lines are for this coverage, and include the field of the species in the other cells. In three PBEsol tests outside metals, a quarter of the coverage moved a line by 0.14 to 0.37 eV, or 14 to 27% of the species' change to the vacuum level. A line also depends on its structure: bonds 0.02 Å shorter moved one molecule's Hf 4f by 0.22 eV.", "substrate": {"about": "Its own lines are of a hole on one atom near the clean slab's middle, which is only 4 Å under its outermost atoms, moved by their initial-state shifts to the mean of that element's atoms there.", "binding_energy_eV": {"Ge 3d5/2": {"r²SCAN": 33.8, "HSE06": 33.82, "PBEsol": 33.82}}, "standard_deviation_of_those_atoms'_levels_in_r²SCAN_eV": {"Ge": 0.07}, "electronic_permittivity_in_the_slab's_middle_in_r²SCAN": 17.0, "change_of_the_vacuum_level_from_the_clean_face's_in_r²SCAN_eV": 0.4}, "lines": [{"line": "Mo 3d5/2", "atom": "Mo1", "which_is": "Mo in MoOCl4, bonded to O and 4 Cl", "atoms_like_it_with_itself": 1, "bond_lengths_ang": {"O": [1.63], "Cl": [2.4, 2.46, 2.47, 2.5]}, "height_over_the_clean_face's_outermost_heavy_atom_ang": 1.9, "doubt": "Its energy was slow to settle, probably as electrons drifted into a level that the hole pulls down. So every functional's value may include some or all of that transfer, and a measured line may be split, or lie higher. ", "binding_energy_eV": {"r²SCAN": 235.05, "HSE06": 235.51, "PBEsol": 234.73}, "shifts": [{"from": "free MoOCl4's Mo bonded to O and 4 Cl", "eV": {"r²SCAN": -5.02, "HSE06": -5.27, "PBEsol": -4.8}, "initial-state_part_in_r²SCAN_eV": -3.01, "final-state_part_in_r²SCAN_eV": -2.01}], "in_r²SCAN": {"bader_charge_without_and_with_the_hole_e": [1.88, 1.68], "species'_gain_of_bader_electrons_with_the_hole": 0.58, "correction_for_the_hole's_images_already_included_eV": 2.38}}, {"line": "Cl 2p3/2", "atom": "Cl2", "which_is": "Cl in MoOCl4, bonded to Mo, and to Ge of the surface", "atoms_like_it_with_itself": 4, "bond_lengths_ang": {"Mo": [2.46], "surface Ge": [2.43]}, "height_over_the_clean_face's_outermost_heavy_atom_ang": 1.3, "binding_energy_eV": {"r²SCAN": 203.94, "HSE06": 203.88, "PBEsol": 203.91}, "shifts": [{"from": "free MoOCl4's Cl bonded to Mo", "eV": {"r²SCAN": -1.85, "HSE06": -1.96, "PBEsol": -1.9}, "initial-state_part_in_r²SCAN_eV": -0.13, "final-state_part_in_r²SCAN_eV": -1.72}], "in_r²SCAN": {"bader_charge_without_and_with_the_hole_e": [-0.58, 0.01], "species'_gain_of_bader_electrons_with_the_hole": 0.33, "range_of_the_like_atoms'_initial-state_shifts_from_this_one_eV": [-0.05, 0.14], "correction_for_the_hole's_images_already_included_eV": 2.45}}, {"line": "O 1s", "atom": "O3", "which_is": "O in MoOCl4, bonded to Mo", "atoms_like_it_with_itself": 1, "bond_lengths_ang": {"Mo": [1.63]}, "height_over_the_clean_face's_outermost_heavy_atom_ang": 3.5, "doubt": "Its energy was slow to settle, probably as electrons drifted into a level that the hole pulls down. So every functional's value may include some or all of that transfer, and a measured line may be split, or lie higher. ", "binding_energy_eV": {"r²SCAN": 536.57, "HSE06": 536.52, "PBEsol": 536.66}, "shifts": [{"from": "free MoOCl4's O bonded to Mo", "eV": {"r²SCAN": -2.55, "HSE06": -2.7, "PBEsol": -2.46}, "initial-state_part_in_r²SCAN_eV": -0.89, "final-state_part_in_r²SCAN_eV": -1.66}], "in_r²SCAN": {"bader_charge_without_and_with_the_hole_e": [-0.69, -0.46], "species'_gain_of_bader_electrons_with_the_hole": 0.49, "correction_for_the_hole's_images_already_included_eV": 2.56}}, {"line": "Ge 3d5/2", "atom": "Ge4", "which_is": "surface Ge bonded to 3 Ge, and to Cl of the species", "atoms_like_it_with_itself": 4, "bond_lengths_ang": {"Ge": [2.46, 2.48, 2.58], "species Cl": [2.42]}, "height_over_the_clean_face's_outermost_heavy_atom_ang": -0.6, "binding_energy_eV": {"r²SCAN": 34.27, "HSE06": 34.37, "PBEsol": 34.23}, "shifts": [{"from": "the substrate's own line", "eV": {"r²SCAN": 0.47, "HSE06": 0.55, "PBEsol": 0.41}, "initial-state_part_in_r²SCAN_eV": 0.41, "final-state_part_in_r²SCAN_eV": 0.06}], "in_r²SCAN": {"bader_charge_without_and_with_the_hole_e": [0.27, 0.05], "range_of_the_like_atoms'_initial-state_shifts_from_this_one_eV": [-0.2, 0.26], "correction_for_the_hole's_images_already_included_eV": 2.23}}], "agreement_of_the_functionals": {"shifts_whose_sign_they_agree_on": 4, "shifts_whose_sign_they_disagree_on": 0, "their_mean_span": "0.24 eV, or 10% of the shifts' mean size"}, "clean_face's_top_atoms'_binding_energies_in_r²SCAN_eV": ["Ge bonded to 3 Ge, 0.0 Å deep: 33.29", "Ge bonded to 4 Ge, 1.6 Å deep: 33.65", "Ge bonded to 3 Ge, 0.8 Å deep: 33.86"], "structure": {"about": "In Å, with z along the outward normal. The atoms with lines are numbered, and the rest of the species and the slab's nearest atoms follow.", "cell_ang": [[11.313, 0.0, 0.0], [0.0, 11.313, 0.0], [0.0, 0.0, 24.0]], "atoms": ["Mo1 0.00 0.00 0.00", "Cl2 -2.39 -0.09 -0.56", "O3 -0.08 0.29 1.61", "Ge4 0.48 -3.33 -2.44", "Cl 0.49 2.17 -0.88", "Cl 2.46 -0.40 -0.25", "Cl -0.21 -2.44 -0.30", "Ge 3.17 -0.28 -2.53", "Ge -3.56 0.90 -2.44", "Ge 1.26 -1.32 -3.62", "Ge -1.57 -4.29 -3.44", "Ge -0.76 3.60 -2.51", "Ge 2.25 -5.11 -1.83", "Ge -0.15 -5.48 -5.06", "Ge 2.73 -2.65 -5.08", "Ge -1.63 1.68 -3.72"]}, "run_times": ["the ground state of a slab in VASP, in PBEsol and then r²SCAN, with its answer to a field (78 atoms): 917 s on 16 vCPUs (AMD EPYC).", "the ground state of a slab in VASP, in PBEsol and then r²SCAN and then HSE06 (78 atoms): 2,862 s on 16 vCPUs (Intel Xeon).", "a core hole of a slab in VASP, in PBEsol and then r²SCAN, 4 runs (78 atoms): 593 to 1,116 s each on 16 vCPUs (AMD EPYC, Intel Xeon).", "a core hole of a slab in VASP, in PBEsol and then r²SCAN and then HSE06, 4 runs (78 atoms): 1,985 to 2,707 s each on 16 vCPUs (AMD EPYC, Intel Xeon)."]}